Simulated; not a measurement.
{"material": "amorphous Ti₇₉La₁₃Nb₈ oxide", "nominal_atomic_percent": {"La": 4.37, "Nb": 2.69, "O": 66.39, "Ti": 26.55}, "how_its_cells_were_made": "The learned potential PET-MAD-S 1.6 cooled 6 melts of about 100 atoms (starting temperature 2800 to 3300 K) at 61 to 73 K/ps, with its pressure corrected to DFT's, to 45% of their starting temperature, and then to 300 K in a few ps. VASP, in r²SCAN+rVV10 without spin, then relaxed each glass's atoms and volume at 0 K. Springs kept the hot anions from pairing. So fast a quench leaves more disorder than a real glass has, and the composition may really crystallise or unmix.", "cell": "Number 4 of 6. One cell's values scatter about the glass's.", "atoms_in_the_cell": {"La": 3, "Nb": 3, "O": 66, "Ti": 27}, "structure": {"method": "A learned potential's quench, last relaxed in r²SCAN+rVV10 by our DFT code.", "cubic_cell_side_angstrom": 10.535, "positions_angstrom": {"La": [[3.57, 6.33, 8.21], [9.53, 3.43, 1.49], [4.66, 2.37, 3.44]], "Nb": [[3.63, 10.22, 9.02], [0.89, 8.6, 6.11], [1.61, 3.77, 5.65]], "O": [[6.64, 10.34, 6.48], [6.36, 9.19, 0.94], [3.46, 3.88, 9.19], [8.85, 1.17, 6.86], [0.49, 10.53, 4.81], [0.4, 0.21, 0.01], [9.89, 8.48, 0.25], [2.23, 8.98, 9.59], [6.92, 2.42, 7.98], [8.02, 9.86, 9.09], [4.23, 9.52, 5.72], [8.65, 4.31, 6.27], [8.65, 9.68, 3.99], [10.11, 9.65, 7.2], [9.87, 6.84, 2.9], [3.79, 8.73, 2.93], [0.01, 2.62, 5.54], [2.13, 2.17, 6.83], [7.77, 5.3, 1.19], [0.71, 1.7, 2.14], [1.0, 4.32, 7.74], [1.59, 6.11, 9.5], [8.58, 0.04, 1.69], [10.16, 5.69, 0.3], [4.28, 8.06, 0.61], [7.52, 8.1, 6.78], [6.91, 5.57, 7.84], [7.66, 7.16, 10.06], [7.89, 7.9, 2.27], [0.58, 9.57, 2.39], [0.94, 4.86, 2.35], [4.47, 0.64, 7.67], [5.69, 3.88, 1.94], [2.58, 3.4, 4.21], [3.45, 5.36, 1.02], [8.71, 1.72, 10.19], [5.65, 0.26, 2.67], [4.69, 0.21, 10.38], [3.54, 2.53, 1.16], [7.63, 6.34, 4.78], [3.05, 6.17, 3.67], [4.94, 8.56, 8.63], [2.95, 0.63, 4.15], [6.47, 8.67, 4.18], [2.68, 10.4, 1.45], [0.68, 5.33, 5.02], [9.86, 7.65, 5.47], [9.14, 1.9, 3.46], [2.46, 1.24, 9.43], [1.77, 7.29, 1.56], [6.12, 3.72, 10.02], [4.55, 2.03, 5.73], [0.08, 1.96, 8.32], [1.65, 8.18, 4.36], [1.91, 10.26, 6.92], [5.38, 6.13, 9.93], [9.59, 6.49, 7.85], [5.54, 6.54, 2.64], [8.24, 4.17, 3.49], [6.98, 2.21, 5.07], [4.92, 6.94, 6.05], [1.83, 7.45, 7.06], [1.12, 3.25, 10.46], [5.53, 4.51, 4.41], [3.25, 4.87, 6.32], [8.89, 4.18, 9.21]], "Ti": [[4.25, 5.63, 5.0], [8.85, 6.94, 0.99], [10.46, 5.37, 8.85], [1.92, 2.9, 8.71], [8.18, 6.04, 6.62], [1.58, 5.66, 0.76], [4.57, 9.8, 1.49], [1.1, 9.07, 0.52], [3.9, 6.95, 2.13], [0.26, 1.06, 6.72], [5.89, 7.94, 10.08], [8.6, 7.69, 4.1], [1.86, 1.66, 0.81], [3.37, 0.57, 6.01], [4.48, 3.89, 0.28], [9.99, 0.31, 3.32], [6.14, 1.58, 6.6], [9.11, 10.41, 10.5], [8.25, 9.73, 7.32], [6.67, 5.05, 2.88], [8.6, 3.02, 4.91], [5.83, 8.62, 5.83], [7.07, 5.21, 9.64], [2.2, 9.71, 3.35], [7.18, 9.65, 2.64], [8.7, 2.42, 8.51], [1.0, 6.3, 3.55]]}}, "density": {"method": "The volume that VASP's r²SCAN+rVV10 gave after the learned potential's quench.", "known_error": "It was 4% from the measured density (root mean square) in 45 oxide glasses and dense films.", "g_per_cm3": 4.32}, "thermal_conductivity": {"method": "Calculated by the harmonic theory of Allen and Feldman, in r²SCAN+rVV10 without spin, by our plane-wave PAW DFT code. That relaxed the cell's atoms again at its volume, to 0.003 eV/Å, and found its force constants by perturbation theory, at 500 eV and Γ. They were interpolated to 4×4×4 wavevectors, with the long-ranged forces of the Born charges. A mode's diffusivity sums its couplings to the others by the heat flux, and we gave that sum's delta function a Gaussian's standard deviation of 1.2 meV, which is four spacings of the lower half of the modes. The modes have Bose–Einstein statistics, and the structure is frozen at every temperature. Anharmonicity, the long free paths of sound waves, any electrons' heat and a film's interfaces are left out.", "known_error": "It usually reads low, and it failed its check on films. For about 55 bulk oxide glasses at room temperature, it gave a median 0.8 of the measured value, and 0.65 to 1.1 for eight in ten. About a quarter of those were measured as diffusivities, which we multiplied by our own heat capacities. For 19 oxide and nitride films the median was 0.8 too, but that range was 0.5 to 1.6, and it predicted the changes between one laboratory's films no better than assuming none. In–Zn and In–Ga–Zn oxides read 0.45 to 0.75, and no oxide of Hf or Zr could be checked. Other temperatures are nearly unchecked, and the cold values can be much lower still, as Si₃N₄'s was at 100 K.", "at_300_k_w_per_m_k": 1.01, "along_x_y_and_z_at_300_k_w_per_m_k": [1.08, 0.972, 0.989], "by_temperature_w_per_m_k": {"100 K": 0.457, "150 K": 0.668, "200 K": 0.823, "250 K": 0.934, "300 K": 1.01, "400 K": 1.12, "500 K": 1.17, "600 K": 1.21}}, "dielectric_response": {"method": "Perturbation theory in r²SCAN+rVV10 by our DFT code, on a shifted 2×2×2 mesh, with the ions' part from the harmonic modes at Γ. One soft mode can dominate that part in a cell.", "known_error": "These weren't themselves checked against measurements. In 356 oxide cells both constants were a median 2% above those of a method in VASP, whose static constant erred by about 25% against measured oxides. That one was 1.6 to 1.8 times too high for five of nine films with much La or Zr, and only 0.4 to 0.6 of the four highest measured constants, those of Nb₂O₅, SrTa₂O₆, LaLuO₃ and a bismuth borate.", "electronic_dielectric_constant": 5.36, "static_dielectric_constant": 31.7, "mean_born_charges_e": {"La": 4.65, "Nb": 6.35, "O": -2.64, "Ti": 5.24}}, "run_times": ["r²SCAN+rVV10 relaxation, perturbation theory with a field and Allen–Feldman sums in our DFT code (99 atoms): 513 s on 16 vCPUs (AMD EPYC)."]}